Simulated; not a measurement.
{"formula": "ScZrRu2", "space_group": "Fm-3m", "property": "relaxed structure and formation energy", "method": {"name": "r²SCAN", "program": "dft", "known_error": "On alloys and other crystals with few anions or none in our tests, it missed measured formation enthalpies by 0.05 eV per atom and volumes by 1.5% on average. Its competing phases and elements may have used one too. Put on one zero, their energies agreed within 0.13 meV per atom in nine of ten, but about one magnetic run in fifty ended in another state."}, "notes": ["A learned potential took the relaxation's first steps, and DFT finished it. No distortion of lower symmetry was looked for, except any that an order of spins or orbitals brings, so the crystal may be unstable against one.", "The hull is built from a list of measured and predicted phases of these elements, in the same method. Most of those were relaxed by a learned potential and then loosely by DFT, which in a few left the potential's cell as it was.", "In our tests the cohesive energies of 22 transition metals missed by 0.4 eV per atom on average, and a compound carries its elements' errors in proportion.", "The states at the Fermi level are averaged over about 0.1 eV.", "The formation energy is relative to hcp Sc (ferromagnetic in r²SCAN, unlike the real metal; the moments lower that metal by about 40 meV per Sc atom), ω-Zr (lower in r²SCAN than its usual form) and hcp Ru.", "Our list of phases has no other structure of this formula, so none was compared.", "The relaxed crystal is itself among the listed phases, one from the Materials Project."], "values": {"formation_energy_eV_per_atom": -0.706, "energy_above_hull_meV_per_atom": 0, "cohesive_energy_eV_per_atom": 6.28, "band_gap_eV": 0.0, "states_at_fermi_level_per_eV_per_atom": 0.39, "unenhanced_sommerfeld_coefficient_mJ_per_K2_per_mol_of_atoms": 0.93, "density_g_per_cm3": 8.39, "volume_Å3_per_atom": 16.75, "magnetic_order": "none", "dimensions_of_bonding": 3, "is_polar": false, "nearest_neighbours_Å": {"Sc–Ru": 2.79, "Zr–Ru": 2.79}, "neighbours": {"Sc": "8 Ru at 2.79 Å and 6 Zr at 3.22 Å", "Zr": "8 Ru at 2.79 Å and 6 Sc at 3.22 Å", "Ru": "4 Sc at 2.79 Å, 4 Zr at 2.79 Å and 6 Ru at 3.22 Å"}, "lowest_mixture_of_other_formulas": [{"formula": "ScZr2Ru3", "space_group": "P-3m1", "share_of_atoms": 0.5, "formation_energy_eV_per_atom": -0.73, "structure_is_from": "Alexandria"}, {"formula": "Sc2ZrRu3", "space_group": "P-3m1", "share_of_atoms": 0.5, "formation_energy_eV_per_atom": -0.662, "structure_is_by_analogy": true}], "energy_above_that_mixture_meV_per_atom": -10}, "structure": {"cell": {"a": 6.447}, "sites": [["Sc", "4a", 0, 0, 0], ["Zr", "4b", 0.5, 0.5, 0.5], ["Ru", "8c", 0.25, 0.25, 0.25]], "relaxed_in": "r²SCAN", "before_relaxation": {"source": "a calculated one from the Materials Project", "space_group": "Fm-3m", "cell": {"a": 6.455}, "sites": [["Sc", "4a", 0, 0, 0], ["Zr", "4b", 0.5, 0.5, 0.5], ["Ru", "8c", 0.25, 0.25, 0.25]]}}, "notes_on_the_results": {"notes": ["No lower state came from starting with parallel or opposed spins."]}, "run_times": {"relaxation_and_ground_state": ["The learned potential PET-MAD, first guess at the structure, which DFT may not use (4 atoms): 11 s on 4 vCPUs (AMD EPYC).", "r²SCAN single point, 7 runs: from 6 s (4 atoms, 5×5×5 k-mesh, spin-polarised) to 18 s (8 atoms, 256 k-points, spin-polarised, light settings) on 4 vCPUs, summing to 72 s.", "r²SCAN relaxation, 2 runs (4 atoms): 7 s (8×8×8 k-mesh, 5 steps) and 9 s (15×15×15 k-mesh, 3 steps) on 4 vCPUs.", "r²SCAN single point with band energies (4 atoms, 9×9×9 k-mesh, bands at 132 k-points): 10 s on 4 vCPUs (Intel Xeon).", "Together these used 7.3 vCPU-minutes."]}}